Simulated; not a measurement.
{"formula": "Ba2AgAu6Si", "space_group": "R-3m", "property": "electric field gradients and quadrupole couplings", "method": {"name": "r²SCAN", "program": "dft", "known_error": "These runs use's own PAW data, which differ from the ground state's."}, "notes": ["The gradients are for atoms at rest. Vzz is the tensor's principal value of largest size. A coupling is the size of eQVzz/h, for the isotope's tabulated quadrupole moment Q (Stone, IAEA, INDC(NDS)-0833, 2021).", "Spin–orbit coupling is left out, which can move the gradients at and beside Au. In our tests it moved some heavy elements' by next to nothing, and Bi's in Bi₂Se₃ by over half."], "caution": "Some of these results are doubtful; see the notes after them.", "values": {"sites": {"Ba": {"Vzz_1e21_V_per_m2": -0.58, "asymmetry": 0.16, "isotope": "137Ba", "quadrupole_coupling_size_MHz": 3.29, "highest_NQR_line_MHz": 1.65}, "Ag": {"Vzz_1e21_V_per_m2": -10.8, "asymmetry": 0.01}, "Au": {"Vzz_1e21_V_per_m2": -24.4, "asymmetry": 0.07, "Vzz_axis": "towards a neighbouring Si", "isotope": "197Au", "quadrupole_coupling_size_MHz": 323, "highest_NQR_line_MHz": 161}, "Si": {"Vzz_1e21_V_per_m2": 1.94, "asymmetry": 0.01}}}, "structure": {"cell": {"a": 6.691, "c": 19.029}, "sites": [["Ba", "6c", 0, 0, 0.2813], ["Ag", "3a", 0, 0, 0], ["Au", "18h", 0.143, 0.857, 0.113], ["Si", "3b", 0, 0, 0.5]], "relaxed_in": "r²SCAN", "starting_structure": "a calculated one from the Alexandria database"}, "ground_state": {"method": "r²SCAN", "program": "dft", "energy_above_hull_meV_per_atom": 57, "magnetic_order": "none"}, "notes_on_the_results": {"notes": ["Among the atoms of Au, Vzz lies along 3 different directions.", "By Löwdin's projections in the DFT code, Au's d orbitals hold 9.70 electrons, and dxy + dx²−y² − (dxz + dyz)/2 − dz² is +0.10, with z along the axis of Vzz. These counts move charge from anions to cations, so they compare only between sites with like neighbours, and to about 0.03 electron. A positive imbalance makes Vzz more positive, but uneven p orbitals, which aren't counted, often outweigh it.", "The gradient at Au is less sure than the known error says. Those of linear gold(I) were 11 to 38% too small, and those of square-planar gold(III) up to 1.9 mm/s off, most of all where the measured one is near zero.", "At Ba, Ag and Si, a coarser mesh of k-points may change the gradient by up to a quarter, or by 0.04 × 10²¹ V/m² where it is small.", "The remaining notes are on the crystal's structure and ground state.", "The crystal's relaxation began in space group C2/m with 10 atoms in the primitive cell, and ended within 0.03 Å of the higher symmetry of space group R-3m."]}, "run_times": {"this_property": ["r²SCAN single point with electric field gradients (10 atoms, 1,584 k-points): 2.0 min on 16 vCPUs (Intel Xeon).", "r²SCAN single point with electric field gradients on a coarser k-mesh as a check (10 atoms, 800 k-points): 2.6 min on 4 vCPUs (Intel Xeon).", "r²SCAN single point (10 atoms, 384 k-points): 24 s on 16 vCPUs (AMD EPYC).", "Together these used 49 vCPU-minutes."]}}